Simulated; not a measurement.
{"stack_from_the_bottom_up": "Ru(0001) | about 3 S atoms per nm² | Ru(0001)", "subject": "The electrical resistance and the adhesion of a join that holds foreign atoms, such as an etch, a precursor or the air leaves, as at the floor of a via in a chip's wiring.", "series": ["Conductors on both sides of about 3 S atoms per nm² (what changes is the conductor)", "S between two crystals of Ru(0001) (what changes is its amount)", "About 3 foreign atoms per nm² between two crystals of Ru(0001) (what changes is their element)"], "method": {"structure": "Plane-wave PAW r²SCAN in our DFT code, at 0 K, with a smooth cutoff centred on 450 eV and no spin–orbit coupling. The slab has 90 atoms and 57 Å², with vacuum beyond it and a dipole correction. Its crystals share one plane lattice, at which each bulk was relaxed along the normal. Each lead's outer planes keep that bulk's spacing, and the upper ones move as one block. The rest was relaxed with 12 k-points in the plane and 0.2 eV of Gaussian smearing, without spin.", "search": "The learned potentials PET-MAD-XS and PET-MAD proposed forms, in 1,440 relaxations and short anneals. Those varied each crystal's translation and twin, the foreign atoms' places, and the number of each lead's atoms at its face (by whole formula units), which come from or go to its bulk. 2 of 4 independent searches ended within 0.01 J/m² of PET-MAD's lowest. r²SCAN relaxed 12 forms, and the lowest that kept both leads' crystals whole is given, whose start PET-MAD had put 0.03 J/m² over its own. The faces, their orientation and the repeat were chosen, and the foreign atoms were kept at the join and from forming a gas's molecules, so their loss wasn't tried.", "resistance": "Landauer transmission at zero bias between two semi-infinite perfect crystals, from plane-wave PAW DFT in our DFT code, in r²SCAN, PBEsol and LAK (the meta-GGA of Lebeda, Aschebrock and Kümmel), all on one structure. The junction's potential comes from a slab of 189 atoms, with about 15 Å or more of each crystal, k-points that span 38 Å or more, a Gaussian smearing of 0.1 eV and no search for lower electronic states. Each crystal's potential comes from a bulk run of its own. The plane waves fade out smoothly around 450 eV in r²SCAN, 360 eV in PBEsol and 570 eV in LAK. The conductance per area, G, is averaged over the electrons' energies at 300 K, with the atoms at rest, and is summed over 100 inequivalent k-points in r²SCAN, on a fixed mesh of 14×14. With G₁ and G₂ the perfect crystals' ballistic conductances, the specific resistance is 1/G − (1/G₁ + 1/G₂)/2, a formula that takes the arriving electrons' directions to be randomised. 1 fΩ m² is 10⁻¹⁵ Ω m².", "adhesion": "The work of separation is the least that was found for a cut at the join, with the foreign atoms free to take any place on either face, so a fast crack may need more. The leads' atoms only relax after each such move, though that can rebuild a face. None comes from or goes to the bulk on parting, so the faces keep any vacancies of the join. The potentials relaxed 752 partings, and r²SCAN their best 6. Those came from two independent searches, whose works differed by 0.05 J/m² (1.1%). They tried other places for the foreign atoms only in cuts that ran among them or within about a plane of the nearest, though then from any depth, and only relaxed the other cuts. Each half keeps the stack's plane lattice, and was shaken and relaxed by r²SCAN, with no other search for reconstructions. The energies are single points with 28 k-points and 0.15 eV of smearing, extrapolated to none, each with a search for lower electronic states, which tries other magnetic orders in r²SCAN only. PBEsol and RPBE use r²SCAN's structures, scaled evenly to their own mean volume of the two leads."}, "checks_and_errors": {"resistance": "This method missed its lab check. On sharp joins of 27 pairs of elemental metals, the main method differed from the resistances measured in cold, mostly sputtered multilayers by a factor of 1.8 on average, with 16 too high, and several off by over threefold. A magnet counted by a quarter of the sum of its two spins' resistances. Without the 4 pairs that mix most in those samples the mean factor was 1.6. Where two pairs' measurements differ by over 75%, it ordered them rightly 83% of the time. Through a layer of h-BN it was many orders of magnitude under the one measurement, whose transferred sheet may not have been in clean contact. We found no usable measurement for a conducting liner, a residue or a compound's join. As a second code, SIESTA with TBtrans repeated 88 of our smaller junctions in PBEsol, on the same structures and by the same formula. Of those, 53 had a liner or residue, and 81 were drawn at random. It gave no result on 2 more. It hadn't finished 2 more. Our DFT code's whole resistance differed from SIESTA's by a median 1.9%, and by at most 17%.", "adhesion": "Works of adhesion missed our lab check, on 12 similar pairs, nearly all with Cu. Clean cells at 0 K differed from the measurements, most of which were made hot, by 99% of their size on average (10 too high).", "our_tests_of_these_stacks": "In 12 stacks, longer leads with refined k-points moved the resistance by under 4%, but by 9% through graphene. In eight, denser k-points moved the work by under 1%. The structure is far less sure. Nearly tied forms have differed twofold in resistance. In ten such joins a repeat of 1.6 to 2 times the area, with nearly the same amount, changed the resistance by a median 11% and by up to 33%. It changed the work by a median 11% and by up to 43%, except that the weakest join's doubled. Those changes include any misses of the searches. In 12 drawn at random, a search of twice the effort from another seed ended over 0.01 J/m² lower twice and higher twice, by up to 0.09 J/m² (about 4% of a typical work). ", "limits": "A join with foreign atoms is in the lowest form that was found with the conductors' faces free to rearrange, and not as a process would leave it. Leads of one conductor are aligned or twinned, so their clean join has no ordinary grain boundary and little or no resistance, whereas two conductors' has its own. The repeat is too small for wide islands. Semilocal functionals can make an oxide or a halide conduct too well."}, "layers_in_r²SCAN": {"lower Ru": {"crystal": "hcp", "surface_cells": 9, "principal_strains_in_the_plane_percent": [0.0, 0.0], "strain_along_the_normal_percent": 0.0}, "S": {"atoms": {"S": 2}, "atoms_per_nm2": 3.5, "range_of_their_heights_A": 2.97}, "upper Ru": {"crystal": "hcp", "surface_cells": 9, "principal_strains_in_the_plane_percent": [0.0, 0.0], "strain_along_the_normal_percent": 0.0, "least_angle_between_its_closest_rows_and_those_of_the_crystal_below_deg": 0}, "the_conductor's_atoms_at_the_join_beyond_two_perfect_faces": -2}, "resistance": {"by_method": {"r²SCAN": {"specific_resistance_fOhm_m2": 0.379, "conductance_per_fOhm_m2": 1.033, "perfect_crystal's_ballistic_conductance_per_fOhm_m2": 1.7, "percent_of_channels_reflected": 39.1, "change_in_the_resistance_on_every_other_k_point_percent": -0.9}, "PBEsol": {"specific_resistance_fOhm_m2": 0.385, "conductance_per_fOhm_m2": 1.024, "perfect_crystal's_ballistic_conductance_per_fOhm_m2": 1.69, "percent_of_channels_reflected": 39.4, "change_in_the_resistance_on_every_other_k_point_percent": -0.5}, "LAK": {"specific_resistance_fOhm_m2": 0.376, "conductance_per_fOhm_m2": 1.04, "perfect_crystal's_ballistic_conductance_per_fOhm_m2": 1.71, "percent_of_channels_reflected": 39.1, "change_in_the_resistance_on_every_other_k_point_percent": -1.8}}, "range_across_methods_as_percent_of_their_mean": 2.2, "what_it_adds_to_a_via_of_10_by_10_nm_in_r²SCAN_ohm": 3.79}, "adhesion": {"the weakest cut": {"work_of_separation_J_m2": {"r²SCAN": 4.16, "PBEsol": 4.66, "RPBE": 3.41}, "S_atoms_on_each_half": {"lower": 2, "upper": 0}, "outer_layers_of_each_relaxed_half_ending_at_its_face": {"lower": "9 Ru / 7 Ru + 1 S / 1 S", "upper": "9 Ru / 9 Ru / 9 Ru"}, "work_functions_of_the_parted_faces_in_r²SCAN_eV": {"lower half": 4.97, "upper half": 5.02}}}, "other_low_forms": [{"r²SCAN_energy_over_the_given_form_J_m2": 0.028, "r²SCAN_specific_resistance_fOhm_m2": 0.397}, {"r²SCAN_energy_over_the_given_form_J_m2": 0.037, "r²SCAN_specific_resistance_fOhm_m2": 0.445}], "with_copper_for_comparison": {"Cu(111) | about 3 S atoms per nm² | Cu(111)": {"specific_resistance_fOhm_m2": {"r²SCAN": 0.377, "PBEsol": 0.358, "LAK": 0.395}, "work_of_separation_J_m2": {"r²SCAN": 2.39, "PBEsol": 2.62, "RPBE": 1.65}}}, "bonds_and_charges_in_r²SCAN": {"S": {"its_atoms": {"S": {"atoms": 2, "mean_bader_charge_e": -0.59}}, "their_neighbours": {"S-S": {"shortest_A": 3.21}, "S-Ru": {"shortest_A": 2.31, "within_3.0_A": {"for_each_atom": 9.0, "mean_A": 2.65}}}, "the_leads'_atoms_within_its_range_of_heights": {"Ru": {"atoms": 16, "mean_bader_charge_e": 0.04}}, "the_leads'_atoms_that_it_touches_beyond_that_range": {"Ru": {"atoms": 6, "mean_bader_charge_e": 0.05}}}, "the leads' deeper relaxed planes": {"lower Ru": {"Ru": {"atoms": 15, "mean_bader_charge_e": 0.01}}, "upper Ru": {"Ru": {"atoms": 15, "mean_bader_charge_e": 0.01}}}, "net_bader_charge_e_per_nm2": {"S": -2.1}}, "notes": ["From the bottom up, the repeat's layers of atoms around the S are 9 Ru / 9 Ru / 8 Ru + 1 S / 8 Ru + 1 S / 9 Ru / 9 Ru, with 2.1, 2.1, 2.2, 2.1 and 2.1 Å between their mean heights. The plane there that the fewest bonds between the leads' atoms cross has 81% as many as in the lower crystal, counting a bond as fading from 2.72 to 3.04 Å.", "On parting, 3 Ru of the leads moved by over 1 Å (up to 2.9), and the work includes whatever that rebuilding gains."], "structure": {"about": "The relaxed slab. Its first 18 atoms and its next 18 are perfect crystal, which the lower and the upper lead continue.", "cell_A": [[8.1127, 0.0, 0.0], [-4.0563, 7.0258, 0.0], [0.0, 0.0, 33.0]], "atoms_A": [["Ru", 0.0, 0.0, 8.631], ["Ru", -1.352, 2.342, 8.631], ["Ru", -2.704, 4.684, 8.631], ["Ru", 2.704, 0.0, 8.631], ["Ru", 1.352, 2.342, 8.631], ["Ru", 0.0, 4.684, 8.631], ["Ru", 5.408, 0.0, 8.631], ["Ru", 4.056, 2.342, 8.631], ["Ru", 2.704, 4.684, 8.631], ["Ru", -2.704, 6.245, 6.5], ["Ru", 0.0, 1.561, 6.5], ["Ru", -1.352, 3.903, 6.5], ["Ru", 0.0, 6.245, 6.5], ["Ru", 2.704, 1.561, 6.5], ["Ru", 1.352, 3.903, 6.5], ["Ru", 2.704, 6.245, 6.5], ["Ru", 5.408, 1.561, 6.5], ["Ru", 4.056, 3.903, 6.5], ["Ru", 5.47, 1.532, 23.607], ["Ru", 4.118, 3.874, 23.607], ["Ru", 2.766, 6.216, 23.607], ["Ru", 0.061, 1.532, 23.607], ["Ru", -1.291, 3.874, 23.607], ["Ru", -2.643, 6.216, 23.607], ["Ru", 2.766, 1.532, 23.607], ["Ru", 1.414, 3.874, 23.607], ["Ru", 0.061, 6.216, 23.607], ["Ru", 4.118, 2.313, 25.738], ["Ru", 2.766, 4.655, 25.738], ["Ru", 1.414, 6.997, 25.738], ["Ru", -1.291, 2.313, 25.738], ["Ru", -2.643, 4.655, 25.738], ["Ru", -3.995, 6.997, 25.738], ["Ru", 1.414, 2.313, 25.738], ["Ru", 0.061, 4.655, 25.738], ["Ru", -1.291, 6.997, 25.738], ["Ru", -2.72, 6.275, 15.025], ["Ru", 0.066, 1.505, 15.045], ["Ru", 0.045, 6.277, 15.055], ["Ru", 2.726, 1.548, 15.042], ["Ru", 1.432, 3.877, 15.046], ["Ru", 2.731, 6.231, 15.047], ["Ru", 5.403, 1.508, 15.056], ["Ru", 4.02, 3.902, 15.022], ["Ru", 0.005, 0.005, 12.888], ["Ru", -1.348, 2.325, 12.907], ["Ru", 5.364, 4.711, 12.859], ["Ru", 2.715, 0.003, 12.893], ["Ru", 1.363, 2.338, 12.904], ["Ru", 0.017, 4.69, 12.907], ["Ru", 5.412, 0.0, 12.891], ["Ru", 4.06, 2.333, 12.891], ["Ru", 2.704, 4.679, 12.889], ["Ru", -2.703, 6.256, 10.734], ["Ru", 0.002, 1.565, 10.744], ["Ru", -1.352, 3.904, 10.758], ["Ru", -0.002, 6.243, 10.753], ["Ru", 2.707, 1.558, 10.748], ["Ru", 1.349, 3.9, 10.744], ["Ru", 2.703, 6.245, 10.763], ["Ru", 5.409, 1.563, 10.752], ["Ru", 4.047, 3.897, 10.734], ["Ru", 4.072, 2.281, 17.183], ["Ru", 2.686, 4.681, 17.192], ["Ru", -1.275, 2.284, 17.213], ["Ru", 0.098, 4.657, 17.216], ["Ru", -0.005, 0.027, 17.193], ["Ru", 1.387, 2.327, 17.191], ["Ru", 1.391, 7.01, 17.196], ["Ru", 2.771, 0.024, 17.183], ["Ru", 5.459, 1.529, 19.345], ["Ru", 4.101, 3.868, 19.331], ["Ru", 2.755, 6.221, 19.334], ["Ru", 0.056, 1.528, 19.35], ["Ru", -1.245, 3.847, 19.38], ["Ru", -2.647, 6.233, 19.33], ["Ru", 2.762, 1.533, 19.347], ["Ru", 1.414, 3.879, 19.35], ["Ru", 0.058, 6.225, 19.347], ["Ru", 4.12, 2.315, 21.485], ["Ru", 2.769, 4.659, 21.494], ["Ru", 1.411, 7.0, 21.49], ["Ru", -1.292, 2.302, 21.504], ["Ru", -2.642, 4.655, 21.48], ["Ru", -3.997, 6.993, 21.495], ["Ru", 1.414, 2.313, 21.475], ["Ru", 0.071, 4.661, 21.504], ["Ru", -1.291, 6.995, 21.486], ["S", -2.515, 4.591, 17.604], ["S", -1.477, 3.966, 14.633]]}, "run_times": ["r²SCAN relaxation of a bulk crystal, in our DFT code (2 atoms): 7 s on 8 vCPUs (AMD EPYC).", "r²SCAN relaxation of the bulk crystals on their common plane lattice, in our DFT code (2 atoms): 11 s on 8 vCPUs (AMD EPYC).", "search for the stack's forms with the learned potentials PET-MAD-XS and PET-MAD, 4 runs (90 atoms): 1,092 to 2,320 s each on 16 vCPUs (Intel Xeon).", "r²SCAN relaxation of the stack, in our DFT code, 12 runs (89 to 91 atoms): 160 to 879 s each on 16 vCPUs (AMD EPYC, AMD EPYC 9755, Intel Xeon, Intel Xeon 6975P-C, Intel Xeon Platinum 8488C).", "r²SCAN single point of a strained bulk crystal, in our DFT code (2 atoms): 19 s on 8 vCPUs (AMD EPYC).", "r²SCAN single point, in our DFT code, 5 runs (36 to 90 atoms): 678 to 3,620 s each on 16 vCPUs (AMD EPYC, AMD EPYC 9755, Intel Xeon, Intel Xeon 6975P-C).", "search for the weakest cut with the learned potentials PET-MAD-XS and PET-MAD, 2 runs (90 atoms): 135 to 232 s each on 16 vCPUs (AMD EPYC, Intel Xeon).", "r²SCAN relaxation of one of the parted halves, in our DFT code, 12 runs (36 to 54 atoms): 44 to 266 s each on 16 vCPUs (AMD EPYC, AMD EPYC 9755, AMD EPYC 9R45, Intel Xeon, Intel Xeon 6975P-C).", "PBEsol relaxation of a bulk crystal, in our DFT code (2 atoms): 10 s on 8 vCPUs (AMD EPYC).", "PBEsol single point, in our DFT code, 3 runs (36 to 90 atoms): 193 to 725 s each on 16 vCPUs (Intel Xeon, Intel Xeon 6975P-C).", "RPBE relaxation of a bulk crystal, in our DFT code (2 atoms): 7 s on 8 vCPUs (AMD EPYC).", "RPBE single point, in our DFT code, 3 runs (36 to 90 atoms): 336 to 743 s each on 16 vCPUs (Intel Xeon, Intel Xeon 6975P-C).", "r²SCAN transmission in our DFT code, 3 runs (189 atoms): 102 to 109 s each on one H100.", "PBEsol transmission in our DFT code (189 atoms): 86 s on one H100.", "LAK transmission in our DFT code (189 atoms): 123 s on one H100."]}